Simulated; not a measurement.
{"property": "capture of carriers at a defect's level", "host": "monoclinic HfO₂", "formula": "HfO2", "space_group": "P2_1/c", "defect": "La on a site of Hf next to La on a site of Hf", "symbol": "La_Hf–La_Hf", "level": "(+1/0)", "series": ["Capture at the levels of La_Hf–La_Hf in monoclinic HfO₂", "Capture at the (+1/0) level of La_Hf in monoclinic HfO₂, alone and with a neighbouring defect"], "method": "Every value is calculated by DFT, and not measured, in our plane-wave PAW DFT code. Each is under its method's name: the screened hybrid HSE06; DD-r²SCAN, which is r²SCAN with a share of 1/ε∞ = 0.22 of unscreened exact exchange; the middle-range hybrid HISS; or plain r²SCAN, whose gap is too narrow. The cell has 144 sites, on r²SCAN's lattice, with one mean-value k-point and smooth cutoffs centred on 510 eV (HSE06 and HISS) and 540 eV (DD-r²SCAN and r²SCAN). Each charge's start came from a search of many sites, shapes and spins in r²SCAN and HSE06, on an earlier build. HSE06 relaxed those starts. To find two states that a downhill path joins, one charge's structure is then given the other charge and relaxed. Each method relaxed both states at those spins, and followed each along the line through the minima, with closed shells kept unpolarised. Lower electronic states were searched for at both minima's structures, and not at the other points. The points take a looser SCF tolerance than the default, which moved a test's energy by under 0.2 meV. Where the carrier leaves its orbital on the defect, the difference of the two curves is extended as a straight line. Levels have Kumagai and Oba's correction (Phys. Rev. B 89, 195205), and count from that method's own band edges. The ions beyond the cell are added, as a second vibration that a point charge displaces, to the relaxation energies, Huang–Rhys factors, light, barriers and cross-sections. Cross-sections follow Alkauskas, Yan and Van de Walle (Phys. Rev. B 90, 075202), on each method's anharmonic curves. All take HSE06's electron–phonon coupling with the bands within 26 meV of the edge, uncorrected for the cell's charge, and a point charge's Sommerfeld factor at HSE06's harmonic mean mass. That analysis is by our own code. There is no spin–orbit coupling, dispersion term, vibrational entropy or narrowing of the gap by vibrations.", "lab_check": {"result": "This kind missed most of the marks that were set before it was compared with measurements. Only its levels passed. The figures are HSE06's, mostly for Si, Ge and GaN, and no gate oxide or silicon nitride was checked.", "levels": "Passed in HSE06 and DD-r²SCAN, and missed in the other two. 55 of 57 were found, and missed by 0.13 eV on average (10% of the gap), and by up to 0.67. DD-r²SCAN's missed by 0.13, HISS's by 0.18 and r²SCAN's by 0.28. Differences within a host missed by 0.14 eV, which is 90% of their mean size, though those over 0.2 eV had the right sign in 93% of pairs. The only three in oxides (Ga₂O₃ and ZnO) were all about 0.4 eV too shallow (34 to 71% of their depth). HSE06's gaps of GaN and AlN are 8% too narrow, and the other hybrids' 5 to 16% too wide. Oxides' gaps may be further off.", "relaxation_energies": "Missed. 20 were too large by 0.17 eV on average (53% of the measured mean), as an offset and not a factor, and the other hybrids' were larger still. In GaN about 0.07 eV of that comes from how the measured ones are defined. Changes within a host were good to 28%, and those over 0.1 eV had the right sign in 96% of pairs. Ten phonon energies were 37% too low, largely as they leave out the ions beyond the cell.", "light": "Missed. All 16 energies were too low, by 0.45 eV on average (17%; DD-r²SCAN's missed by 12% and HISS's by 11%) and by up to 1.3 in ZnO, though changes over 0.2 eV within a host all had the right sign. Ten widths in GaN were within 11% on average, but their order was unreliable.", "cross_sections": "Missed badly. 30 of 44 got a value. The 16 that release under three times their relaxation energy were off by a median factor of 10, and by up to 10⁵. The other 14 were off by a median factor of about 6,000, and by up to 10¹⁰ or more, nearly all too low, as were all 7 at attractive centres.", "barriers": "Missed. The cross-sections' own had a value for only 11, which missed by 0.02 eV on average, or as much as their size. Of the 16 classical barriers on the curves, 8 were under 0.1 eV, and the rest were 0.12 to 2.3 eV. So a high barrier or a small cross-section here doesn't show that the real capture is slow."}, "known_error": "A random sample, of 69 levels of 25 defects, was repeated in HSE06 in a cell about twice as large, at one k-point. In gaps over 2 eV the levels moved by 0.3% of the gap on average, the relaxation energies by 1.5% of their mean and the barriers by 5% of theirs. In narrower gaps those were 1.3%, 7% and 27%, the last mostly in a few cases. Cross-sections typically moved under twofold, but at worst by over 10⁵ (in Ge). By the later, fuller set of those repeats, about one in nine distances between the minima, and one in seven Huang–Rhys factors, moved by 10% or more. Searching 26 crossings in all coordinates changed their barriers by about 20% of their mean, and lowered 5 by over 0.1 eV. In a small cell, VASP's HSE06 repeated 172 sums of the two relaxation energies to 0.3% of their mean in the wider gaps, and to 0.5% in the narrower. In one more it ended in another electronic state, and was 55% higher. A barrier that rests on an extended curve is rough. Searching 61 defects again, with three times the random moves, found a lower state at 7 of their 183 stable charges (4%).", "definitions": "Q is the mass-weighted distance along the straight line from the higher charge's minimum (x = 0) to the lower's (x = 1). A charge's relaxation energy is its energy at the other's structure above its own minimum. Its phonon energy is from the cell's curvature along Q about that minimum, and its Huang–Rhys factor counts the phonons in its relaxation. A barrier on the curves is the least classical energy at which the two states meet, with the carrier at its band's edge. Tunnelling or a crossing off the line can make a real activation energy far lower, and a repulsive centre's field adds to it. Marcus's is (released − λ)²/4λ, for the mean relaxation energy λ, where the two are within twofold. A capture is inverted if it releases more than the final charge's relaxation energy. Light's energies are vertical ones, between the level and that band's edge. They're given where they lie in the gap and both charges keep the carrier on the defect, and don't show that it glows. A width is at half height, for a Gaussian. It takes one vibration along the line for all those in the cell, and so is narrower than they would give wherever soft and stiff ones both take part. A cross-section is for direct capture by many phonons alone, into one final structure, and is the coefficient over √(3kT/m), with the density-of-states mass. It leaves out capture through excited or hydrogen-like states, other vibrations, Auger capture and light, so a real one can be far larger. The carrier is taken to be in its band, though many oxides trap holes by themselves. A host's atom between the sites, with an empty site beside it, has sometimes just swung aside by about 1 Å, with its bonds whole. A small v is a vacancy.", "notes_with_values_in_HSE06_unless_they_name_another_method": ["In this host HSE06 traps a hole with no defect, about 0.11 eV from its band's edge. So a defect binds one only by as much as its level is deeper than that.", "Some of these results are doubtful; see the notes after them."], "band_gap_eV": {"HSE06": 5.72, "DD-r²SCAN": 6.58, "HISS": 6.58, "r²SCAN": 4.59}, "level_above_valence_band_eV": {"HSE06": 0.42, "DD-r²SCAN": 0.85, "HISS": 0.85}, "distance_between_the_minima_u½Å": {"HSE06": 3.17, "DD-r²SCAN": 3.31, "HISS": 3.5}, "longest_move_of_an_atom_Å": {"HSE06": 0.3, "DD-r²SCAN": 0.26, "HISS": 0.2}, "part_of_each_relaxation_energy_from_ions_beyond_the_cell_eV": 0.28, "states": [{"charge": 1, "net_spin_μB": 1, "structure_in_HSE06": "One O lies between the sites, with 1 O at 1.44 Å, 2 Hf at 2.21 to 2.66 Å and 2 La at 2.42 to 2.54 Å. One La lies on a 7-fold site of Hf, with 8 O at 2.27 to 3.20 Å. One La lies on a 7-fold site of Hf, with 7 O at 2.24 to 2.54 Å. A 3-fold site of O is empty, 1.18 Å from the O, 1.93 Å from the La and 2.04 Å from the La.", "relaxation_is_a_rough_one_from_an_extended_curve_in": "HSE06, DD-r²SCAN and HISS", "relaxation_energy_eV": {"HSE06": 0.91, "DD-r²SCAN": 1.1, "HISS": 1.28}, "phonon_energy_meV": {"HSE06": 27, "DD-r²SCAN": 27, "HISS": 27}, "Huang_Rhys_factor": {"HSE06": 26.0, "DD-r²SCAN": 33.0, "HISS": 40.0}}, {"charge": 0, "net_spin_μB": 0, "structure_in_HSE06": "One O lies between the sites, with 1 O at 1.44 Å, 2 Hf at 2.22 to 2.66 Å and 2 La at 2.42 to 2.53 Å. One La lies on a 7-fold site of Hf, with 7 O at 2.26 to 2.42 Å. One La lies on a 7-fold site of Hf, with 7 O at 2.24 to 2.53 Å. A 3-fold site of O is empty, 1.17 Å from the O, 1.94 Å from the La and 2.04 Å from the La.", "relaxation_energy_eV": {"HSE06": 1.46, "DD-r²SCAN": 1.45, "HISS": 1.48}, "phonon_energy_meV": {"HSE06": 30, "DD-r²SCAN": 30, "HISS": 29}, "Huang_Rhys_factor": {"HSE06": 42.0, "DD-r²SCAN": 43.0, "HISS": 45.0}}], "electron_capture": {"reaction": "La_Hf–La_Hf(+1) + e⁻ → La_Hf–La_Hf(0)", "centre": "attractive", "energy_released_eV": {"HSE06": 5.3, "DD-r²SCAN": 5.73, "HISS": 5.73}, "barrier_rests_on_an_extended_curve_in": "HSE06", "barrier_on_the_curves_eV": {"DD-r²SCAN": "over 2.5", "HISS": "over 2.5"}, "Marcus's_barrier_eV": {"HSE06": "over 2.5", "DD-r²SCAN": "over 2.5", "HISS": "over 2.5"}, "emitted_light_eV": {"HSE06": 3.84, "DD-r²SCAN": 4.27, "HISS": 4.25}, "its_width_at_0_K_eV": {"HSE06": 0.61, "DD-r²SCAN": 0.59, "HISS": 0.57}, "doubts_on_the_cross_section": "In HSE06 the capture releases over three times its relaxation energy, where one vibration gives far too little, and other routes usually take over. The coupling along the line is very weak, as it is where symmetry forbids it, so other vibrations, or a band just past the edge, may carry the capture. An attractive centre often captures much faster through its hydrogen-like states.", "direct_multiphonon_cross_section_at_300_K_cm²": {"HSE06": "under 1e-24", "DD-r²SCAN": "under 1e-24", "HISS": "under 1e-24"}, "in_HSE06": {"coupling_eV_per_u½Å": 0.0016, "coupling_taken_at": "La_Hf–La_Hf(+1)", "Sommerfeld_factor_at_300_K": 10.0}}, "hole_capture": {"reaction": "La_Hf–La_Hf(0) + h⁺ → La_Hf–La_Hf(+1)", "centre": "neutral", "energy_released_eV": {"HSE06": 0.42, "DD-r²SCAN": 0.85, "HISS": 0.85}, "barrier_rests_on_an_extended_curve_in": "HSE06, DD-r²SCAN and HISS", "barrier_on_the_curves_eV": {"DD-r²SCAN": 0.02, "HISS": 0.04}, "Marcus's_barrier_eV": {"HSE06": 0.12, "DD-r²SCAN": 0.04, "HISS": 0.05}, "absorbed_light_that_frees_the_carrier_eV": {"HSE06": 1.88, "DD-r²SCAN": 2.31, "HISS": 2.32}, "doubts_on_the_cross_section": "A value over 1.4e-14 cm² passes what s-wave scattering allows at 300 K, so it only shows that the capture is very fast.", "direct_multiphonon_cross_section_at_300_K_cm²": {"HSE06": 2e-15, "DD-r²SCAN": 3.1e-14, "HISS": 1.1e-14}, "its_range_among_the_hybrids_in_decades": 1.2, "in_HSE06": {"coupling_eV_per_u½Å": 0.037, "coupling_taken_at": "La_Hf–La_Hf(+1)", "Sommerfeld_factor_at_300_K": 1.0, "coefficient_at_300_K_cm³_per_s": 1.3e-08, "cross_section_cm²": {"150 K": 9.3e-16, "450 K": 3.1e-15}, "its_activation_energy_near_300_K_eV": 0.03}}, "agreement_between_methods": {"the_level_lies": {"in the gap's lower half": "HSE06, DD-r²SCAN and HISS"}, "the_lower_barrier_on_the_curves_is": {"the hole's": "HSE06, DD-r²SCAN and HISS"}, "the_electron's_capture_is": {"inverted": "HSE06, DD-r²SCAN and HISS"}, "the_hole's_capture_is": {"not inverted": "HSE06, DD-r²SCAN and HISS"}, "range_of_λ_among_the_hybrids_as_percent_of_its_mean": 15}, "atoms_in_HSE06": {"orbital_that_takes_the_carrier": "By Löwdin's projections at x = 0.5 and one k-point, which can make like atoms differ, it has 44% on O12 (mostly p) and 27% on O13 (mostly p), and 6% on the half of the atoms that is furthest from the defect.", "bonds_and_near_distances_that_change_most_Å_from_+1_to_0": ["O12–O13 2.30 → 2.71", "O12–La1 3.204 → 3.463", "Hf4–O12 2.224 → 2.058", "Hf3–O13 2.144 → 2.035", "Hf2–O15 2.132 → 2.237", "O12–La2 2.462 → 2.362", "Hf4–O14 2.138 → 2.228"], "columns": "atom | place at x = 0, in Å from the defect's middle | move to x = 1, in Å | moments at x = 0 and 1, in μB | Bader charges likewise", "nearest_atoms": ["O1 | 0.70 0.81 0.18 | -0.01 -0.01 0.00 | 0.00 0.00 | -0.73 -0.74", "La1 | -1.71 0.90 -0.08 | -0.01 0.01 0.01 | 0.00 0.00 | 2.19 2.18", "La2 | 1.09 -1.64 -0.35 | -0.01 -0.01 -0.01 | 0.03 0.00 | 2.18 2.17", "O2 | 1.44 1.91 0.74 | -0.01 -0.01 0.00 | 0.00 0.00 | -0.77 -0.77", "Hf1 | 0.72 0.59 2.38 | 0.00 -0.01 0.00 | 0.00 0.00 | 2.71 2.70", "O3 | -0.93 -2.53 -0.72 | -0.03 0.02 0.05 | 0.01 0.00 | -1.37 -1.37", "O4 | 1.87 -3.18 1.11 | 0.01 -0.02 0.01 | 0.01 0.00 | -1.39 -1.40", "O5 | -0.69 2.81 -0.76 | 0.01 -0.01 -0.02 | 0.00 0.00 | -1.33 -1.33", "O6 | -2.64 -0.59 -1.59 | 0.02 0.01 -0.01 | 0.00 0.00 | -1.39 -1.39", "O7 | 2.27 -3.19 -1.68 | 0.01 -0.01 0.00 | 0.00 0.00 | -1.39 -1.39", "O8 | -1.02 1.60 2.10 | 0.00 0.00 0.00 | 0.00 0.00 | -1.35 -1.36", "O9 | 2.74 -0.41 -1.57 | 0.03 0.01 0.02 | 0.00 0.00 | -1.40 -1.40", "O10 | -3.43 2.16 1.03 | 0.00 0.01 0.00 | 0.00 0.00 | -1.40 -1.40", "O11 | -3.00 -0.67 1.20 | 0.00 0.00 0.00 | 0.00 0.00 | -1.39 -1.40", "O12 | 0.07 -0.56 -2.31 | 0.14 -0.25 -0.07 | 0.54 0.00 | -1.02 -1.37", "Hf2 | 1.65 0.62 -3.11 | -0.12 -0.04 0.02 | -0.01 0.00 | 2.76 2.77", "Hf3 | -1.40 3.21 -2.63 | 0.03 -0.02 -0.03 | 0.01 0.00 | 2.77 2.76", "Hf4 | -1.54 -2.06 -2.67 | 0.10 0.04 0.01 | 0.01 0.00 | 2.76 2.76", "O13 | -0.22 1.53 -3.23 | 0.03 0.16 -0.12 | 0.34 0.00 | -1.16 -1.36", "O14 | -3.07 -3.20 -1.71 | 0.01 0.00 0.02 | 0.00 0.00 | -1.39 -1.40", "O15 | 2.61 2.11 -4.29 | 0.00 0.01 0.00 | 0.00 0.00 | -1.40 -1.41"]}, "curves_in_HSE06": {"columns": "x | Q in u½Å | the cell's energy in eV above its own minimum, of La_Hf–La_Hf(+1) | of La_Hf–La_Hf(0). Brackets mark a point that the curve leaves out, as one charge's electrons are changing their state there or before it, and a dash one that wasn't obtained.", "points": ["-1.48 | -4.69 | 2.635 | (7.961)", "-1.13 | -3.59 | 1.430 | 5.811", "-0.77 | -2.46 | 0.624 | 3.911", "-0.41 | -1.30 | 0.165 | 2.404", "0.00 | 0.00 | 0.000 | 1.173", "0.25 | 0.79 | 0.053 | 0.649", "0.50 | 1.58 | 0.197 | 0.284", "0.75 | 2.38 | 0.385 | 0.070", "1.00 | 3.17 | (0.457) | 0.000", "1.35 | 4.28 | (0.575) | 0.134", "1.75 | 5.54 | (0.999) | 0.591", "2.16 | 6.85 | (1.761) | 1.390", "2.61 | 8.26 | (2.918) | 2.588"]}, "host_crystal": {"primitive_cell_Å": ["5.1136 0.0000 -0.0068", "0.0000 5.1816 0.0000", "-0.8647 0.0000 5.2237"], "supercell_matrix": [[-1, 2, -1], [1, 2, 1], [2, -1, -1]], "nearest_image_Å": 12.4, "means_over_directions_in_r²SCAN": {"optical_permittivity": 4.55, "static_permittivity": 17.6, "mean_longitudinal_optical_phonon_meV": 83}, "masses_of_one_band_and_valley_in_HSE06": {"electron": {"density_of_states": 1.6, "harmonic_mean": 1.3}, "hole": {"density_of_states": 3.1, "harmonic_mean": 2.7}}}, "notes_on_the_results": {"notes_with_values_in_HSE06_unless_they_name_another_method": ["In r²SCAN a carrier spread over the cell on relaxing, so there are no values.", "With no defect, this host traps two holes in HSE06 as an O–O bond, and this level is little deeper than that, if at all. "]}, "run_times": ["HSE06 relaxation and search for lower electronic states in our DFT code, 3 runs (144 atoms): 30 to 40 s each on one H100.", "HSE06 in our DFT code: both charges' relaxations, the points of both curves, and the searches for lower electronic states (144 atoms): 282 s on one H100.", "HSE06 relaxation of the perfect supercell, and band edges in the primitive cell, in our DFT code (144 atoms): 19 s on one H200.", "HSE06 electron–phonon couplings with the band edges in our DFT code (144 atoms): 134 s on one H100.", "DD-r²SCAN in our DFT code: both charges' relaxations, the points of both curves, and the searches for lower electronic states (144 atoms): 338 s on one H100.", "DD-r²SCAN relaxation of the perfect supercell, and band edges in the primitive cell, in our DFT code (144 atoms): 17 s on one H200.", "HISS in our DFT code: both charges' relaxations, the points of both curves, and the searches for lower electronic states (144 atoms): 339 s on one H100.", "HISS relaxation of the perfect supercell, and band edges in the primitive cell, in our DFT code (144 atoms): 49 s on one H200.", "r²SCAN in our DFT code: both charges' relaxations, the points of both curves, and the searches for lower electronic states (144 atoms): 1,137 s on 32 vCPUs (Intel Xeon 6975P-C).", "r²SCAN relaxation of the perfect supercell, and band edges in the primitive cell, in our DFT code (144 atoms): 20 s on 32 vCPUs (AMD EPYC)."]}